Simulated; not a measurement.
{"title": "Later ligand exchange, on hydroxylated α-Al₂O₃(0001), with 15.3 bridging OH per nm²: first TaCl₅ binds at O–H and loses Cl as HCl; then the grafted group loses Cl as HCl to another O–H; and in this step the grafted group loses Cl as HCl to another O–H", "sort": "later ligand exchange", "process": "Steps of this sort occur in a precursor's half-cycle of atomic layer deposition. These molecules and this surface are one of many combinations that were calculated for comparison, and need not be a working process.", "equation": "O–H* + (O)₂TaCl₃* → (O)₃TaCl₂* + HCl", "notation": "A star marks what is bound to the surface. The atoms before a grafted atom count the surface's hydrogens that its ligands have taken, and it may be bonded to more.", "surface": "hydroxylated α-Al₂O₃(0001), with 15.3 bridging OH per nm², carrying the product of O–H* + TaCl₅ → O–TaCl₄* + HCl, and then of O–H* + O–TaCl₄* → (O)₂TaCl₃* + HCl. Its Ta atom is bonded to two O and one OH of the face's own", "molecules": ["TaCl₅, tantalum pentachloride", "HCl, hydrogen chloride"], "series": [{"series": "on several surfaces: first TaCl₅ binds at X–H and loses Cl as HCl; then the grafted group loses Cl as HCl to another X–H; and in this step the grafted group loses Cl as HCl to another X–H", "what_changes": "the surface", "here": "hydroxylated α-Al₂O₃(0001), with 15.3 bridging OH per nm²"}, {"series": "on hydroxylated α-Al₂O₃(0001), with 15.3 bridging OH per nm²: first MCl₅ binds at O–H and loses Cl as HCl; then the grafted group loses Cl as HCl to another O–H; and in this step the grafted group loses Cl as HCl to another O–H", "what_changes": "the central atom M", "here": "Ta"}, {"series": "on hydroxylated α-Al₂O₃(0001), with 15.3 bridging OH per nm²: first TaL₅ binds at O–H and loses L as HL; then the grafted group loses L as HL to another O–H; and in this step the grafted group loses L as HL to another O–H", "what_changes": "the ligand L", "here": "Cl"}, {"series": "on hydroxylated α-Al₂O₃(0001), with 15.3 bridging OH per nm²: TaCl₅ loses one Cl after another, the first as it arrives from the gas", "what_changes": "the number of ligands already lost", "here": 2}], "method": {"slab": "The slab was cut from the bulk crystal, with 4 Al–O₃–Al layers, of which the lowest is held. Each outer Al was replaced by three H. Its back is bare and relaxed. The cell has r²SCAN+rVV10's own lattice constants. For this record DFT relaxed all but the 35 held atoms of the slab's 156 (Al₄₉TaH₁₉O₈₄Cl₃), in a periodic cell of 12.58 by 12.58 Å at 120° (1.37 nm²) that is 22.5 Å high. Any DFT that went into making the slab beforehand, as for its lattice constants, was done in our DFT code, another plane-wave PAW code.", "dft": "Plane-wave PAW DFT in VASP 6.6.1, with a cutoff of 500 eV, the Γ point alone, Gaussian smearing of 0.01 eV and a dipole correction. Each gas is one molecule in a box, at the same cutoff. The PAW datasets are VASP's Al, Cl_h, H_GW, O_GW_new and Ta_sv_GW, whose projectors are applied in real space on slabs. Structures were converged on r²SCAN+rVV10's own forces, to 0.03 eV/Å unless a doubt says otherwise, by our optimiser, in which a learned potential only chooses the next point. Each energy is then a single point from a fresh start, with its total moment held at a whole number. Where a closed shell on a slab had orbitals that polarise easily, or a narrow gap, a start with opposed moments was tried too, and a triplet if that won, if the gap was narrow or, in r²SCAN+rVV10, if one atom had filled and empty levels close together. A molecule with a small gap was tried at other total moments. Other methods began from r²SCAN+rVV10's moments, and on a slab kept an open shell's total. The lowest state is given, and that search can miss a lower one. The values in HSE06-D3(BJ), rev-vdW-DF2 and RPBE are such single points on r²SCAN+rVV10's structures, and not those methods' own minima or saddles. RPBE has no dispersion term, so can put a state that dispersion binds, as it does a large adsorbed molecule, far too high. Short launches in RPBE start each run, seed its spins, and print the charges of r²SCAN+rVV10's orbitals, which they then hold still. Their energies and forces, of which VASP can warn, aren't used.", "search": "Paths were searched with the potential PET-MAD (PET-MAD-S 1.6, learned from r²SCAN without spin), with D3(BJ) added. From 27 choices of reacting atoms it relaxed 190 poses with the bonds half made, tried to climb from 15 of them to saddles, and drove the bonds from 20 other starts, and found 14 paths, repeats included. The choices were of these sorts: at an OH bonded to two Al and one Ta, with that group's own hydrogen; at an OH bonded to two Al, with that group's own hydrogen; at an OH bonded to two Al, with the proton of a neighbour, an OH bonded to two Al; at an OH bonded to two Al and one Ta, with the proton of a neighbour, an OH bonded to two Al. A second learned potential made 141 further searches for saddles. 5 of the lowest paths were then tried in DFT. The record gives one that runs downhill from the gas if there is one, and otherwise the lowest, preferring those without side reactions. Each saddle has a negative curvature in DFT, and was followed down on both sides. A lower path, or another reaction altogether, may exist.", "zero_point_terms": "They are harmonic, from the vibrations of 14 atoms at and around the reacting bonds, with all the others held. Each is for r²SCAN+rVV10's own states, and needn't suit a method whose value is between others. DFT's are from central differences of 0.03 Å, which soften the turning of an X–H, so that a free H₂'s or HF's reads up to about 200i cm⁻¹. "}, "known_errors": ["This sort of step missed our check against measurements. Against 4 measured apparent activation energies, of silanes with silica's OH and of water with Al–CH₃, with zero-point terms added, r²SCAN+rVV10 was off by 0.27 eV on average (31% of their mean size), and too low in 2. On the same structures the error was 0.26 eV (30%) in HSE06-D3(BJ), 0.28 eV (33%) in rev-vdW-DF2, 0.48 eV (56%) in RPBE. Of 5 differences over 0.3 eV between those cases, r²SCAN+rVV10 had the right sign in 3, and was off by 0.45 eV (55%) on average. One reference was measured in supercritical CO₂, and one is our slope through two measured rates. No barrier of a metal precursor, or on a nitride, was checked. As a rough test of energies, one molecule's ligand exchanges in r²SCAN+rVV10 released this share of a whole cycle's measured heat, which includes the film's condensation: 72% for Al₂O₃. These checks, and any counts of repeated searches, are from calculations in our DFT code, another code. On our DFT code's structures for 81 cases, VASP's barriers and energies differed from that code's by a mean 0.016 eV in r²SCAN+rVV10 (1.4% of their mean size), by 0.009 eV or less in HSE06-D3(BJ) and RPBE (under 1%), and by 0.031 eV in rev-vdW-DF2 (3%). In the 38 quickest of 64 cases that were repeated whole, r²SCAN+rVV10's values differed by a median 0.013 eV (1%). But three of those searches ended with another path or site, and had values up to fourfold, or 1.5 eV, apart.", "In 97 random steps of this kind, searched with one potential, a second search with twice the tries found a path more than 0.1 eV lower, or one with no barrier, in 16, where barriers averaged 0.9 eV. Three slower ones hadn't ended, and neither search can find a mechanism that wasn't among its routes.", "In our DFT code, a finer k-mesh moved barriers and reaction energies by under 0.01 eV on average (under 1%), and by 0.17 eV at most.", "Energies are electronic ones, extrapolated to no smearing, with no zero-point, thermal or entropy terms and no spin–orbit coupling. They hold for this slab and coverage, and the slab's size wasn't varied for this case."], "doubts": ["Some of these results are doubtful; see the notes after them."], "reacting_bonds": {"site_and_mechanism": "at an OH bonded to two Al and one Ta, with the proton of a neighbour, an OH bonded to two Al", "bonds_to_form": ["H136–Cl156"], "bonds_to_break": ["O116–H136"], "pairs_that_the_search_drew_together": ["H149–O116"], "bonds_free_to_break_or_stay": ["Ta153–Cl156", "O128–H149"]}, "outcome": "Two saddles were found on the path. The path's largest rise is from the surface before the step to the products apart.", "values": [{"quantity": "barrier", "definition": "The energy of saddle 2 less that of the surface before the step. It's the path's largest rise from a minimum to a later saddle.", "eV": {"r²SCAN+rVV10": 1.0, "HSE06-D3(BJ)": 0.97, "rev-vdW-DF2": 0.91, "RPBE": 0.82}, "agreement": "The slab's 3 methods with dispersion span 0.09 eV, or 9% of r²SCAN+rVV10's value.", "zero_point_term_to_add_eV": {"r²SCAN+rVV10": -0.13}}, {"quantity": "reverse barrier, out of an earlier well", "definition": "The energy of saddle 1 less that of intermediate 1. It's the largest such rise on the way back from the path's end. Intermediate 1 comes before the step's own change is complete, and from the path's end back to it the largest rise is only 0.01 eV in r²SCAN+rVV10.", "eV": {"r²SCAN+rVV10": 0.17, "HSE06-D3(BJ)": 0.2, "rev-vdW-DF2": 0.12, "RPBE": 0.14}, "agreement": "The slab's 3 methods with dispersion span 0.08 eV, or 47% of r²SCAN+rVV10's value.", "zero_point_term_to_add_eV": {"r²SCAN+rVV10": -0.1}}, {"quantity": "largest rise", "definition": "Each method's own largest rise from one state to a later one, between the reactants and the products, among the states that it calculated. In r²SCAN+rVV10 it's from the surface before the step to the products apart.", "eV": {"r²SCAN+rVV10": 1.54, "HSE06-D3(BJ)": 1.46, "rev-vdW-DF2": 1.4, "RPBE": 0.82}, "agreement": "The slab's 3 methods with dispersion span 0.14 eV, or 9% of r²SCAN+rVV10's value.", "zero_point_term_to_add_eV": {"r²SCAN+rVV10": -0.15}}, {"quantity": "reaction energy", "definition": "The energy of the products apart less that of the surface before the step. It's negative where the step releases energy. The surface after was relaxed from this path's end, and may not be in its lowest form.", "eV": {"r²SCAN+rVV10": 1.54, "HSE06-D3(BJ)": 1.46, "rev-vdW-DF2": 1.4, "RPBE": 0.71}, "agreement": "The slab's 3 methods with dispersion agree on the sign, and span 0.14 eV, or 9% of r²SCAN+rVV10's value. RPBE, without dispersion, has the same sign as r²SCAN+rVV10.", "zero_point_term_to_add_eV": {"r²SCAN+rVV10": -0.15}}, {"quantity": "reaction energy before anything leaves", "definition": "The energy of the path's end less that of the surface before the step.", "eV": {"r²SCAN+rVV10": 0.99, "HSE06-D3(BJ)": 0.92, "rev-vdW-DF2": 0.88, "RPBE": 0.69}, "agreement": "The slab's 3 methods with dispersion agree on the sign, and span 0.11 eV, or 11% of r²SCAN+rVV10's value. RPBE, without dispersion, has the same sign as r²SCAN+rVV10.", "zero_point_term_to_add_eV": {"r²SCAN+rVV10": -0.1}}, {"quantity": "desorption energy of what leaves", "definition": "The energy of the products apart less that of the path's end. It includes the surface's relaxation afterwards, and no barrier to it was searched for.", "eV": {"r²SCAN+rVV10": 0.56, "HSE06-D3(BJ)": 0.54, "rev-vdW-DF2": 0.51, "RPBE": 0.03}, "agreement": "The slab's 3 methods with dispersion agree on the sign, and span 0.05 eV, or 9% of r²SCAN+rVV10's value.", "zero_point_term_to_add_eV": {"r²SCAN+rVV10": -0.05}}], "rate_constants": {"about": "log₁₀ of rates in s⁻¹ over one saddle at one site, by harmonic transition-state theory. Each takes its method's energies, and r²SCAN+rVV10's quantum vibrations of the atoms that the zero-point terms cover, with those under 50 cm⁻¹ raised to that. The spread is that of the methods with dispersion. It isn't the whole error, since tunnelling, other paths, anharmonic motion and the other atoms' entropy are left out. None is given where a barrier is too low for the theory, or from a molecule that the method binds by under 3kT. They haven't been checked against measurements, and aren't rates of growth or etching.", "tables": [{"of": "From the surface before the step over saddle 2. The products lie above this saddle, so the whole step can be far slower.", "rates": [{"celsius": 100, "log10_per_second": {"r²SCAN+rVV10": 1.3, "HSE06-D3(BJ)": 1.8, "rev-vdW-DF2": 2.5, "RPBE": 3.8}, "spread_in_decades": 1.2}, {"celsius": 200, "log10_per_second": {"r²SCAN+rVV10": 3.8, "HSE06-D3(BJ)": 4.2, "rev-vdW-DF2": 4.8, "RPBE": 5.8}, "spread_in_decades": 1.0}, {"celsius": 300, "log10_per_second": {"r²SCAN+rVV10": 5.5, "HSE06-D3(BJ)": 5.8, "rev-vdW-DF2": 6.3, "RPBE": 7.1}, "spread_in_decades": 0.8}, {"celsius": 400, "log10_per_second": {"r²SCAN+rVV10": 6.6, "HSE06-D3(BJ)": 6.9, "rev-vdW-DF2": 7.3, "RPBE": 8.0}, "spread_in_decades": 0.7}]}, {"of": "Backwards from intermediate 1 over saddle 1.", "rates": [{"celsius": 100, "log10_per_second": {"r²SCAN+rVV10": 11.8, "HSE06-D3(BJ)": 11.4, "rev-vdW-DF2": null, "RPBE": null}}, {"celsius": 200, "log10_per_second": {"r²SCAN+rVV10": 12.0, "HSE06-D3(BJ)": 11.8, "rev-vdW-DF2": null, "RPBE": null}}, {"celsius": 300, "log10_per_second": {"r²SCAN+rVV10": null, "HSE06-D3(BJ)": 12.0, "rev-vdW-DF2": null, "RPBE": null}}, {"celsius": 400, "log10_per_second": {"r²SCAN+rVV10": null, "HSE06-D3(BJ)": 12.1, "rev-vdW-DF2": null, "RPBE": null}}]}]}, "notes": ["A separate search over sites and conformers found no product of this equation alone that lies more than 0.05 eV below this path's.", "HSE06-D3(BJ)'s exact exchange is on VASP's coarser grid (PRECFOCK = Fast). "], "states": {"about": "All of these are r²SCAN+rVV10's, unless a key names another method. An atom's number is its place in the cell, and a bonded neighbour is any atom within about 1.3 times the sum of the covalent radii, which at a saddle can be a mere contact. Energies count from the surface before the step, with any arriving gas far away. An imaginary wavenumber is from DFT's curvature along a direction that the optimiser's model gave, so its size is roughly a lower limit. Stiff vibrations are the harmonic ones above 1300 cm⁻¹, of the atoms around the reacting bonds alone. A slab's gap and edges are those of the whole thin slab at its k-points, surface states and underside included, so they aren't the material's own. Where a molecule has no bound empty level, its LUMO is a state of its box. The dipole is the whole cell's, and is positive where its positive end is on top. Bader's charges are from VASP's smooth valence density, in basins that critic2 found, and in tests lay up to 0.23 e from those of our DFT code (about 6% of Si's, and 10% of H's). ", "in_order": [{"state": "the surface before the step", "is": "a minimum", "energy_eV": 0.0, "lengths_Å": {"H136–Cl156": 4.95, "O116–H136": 0.96, "H149–O116": 2.06, "Ta153–Cl156": 2.41, "O128–H149": 0.99}, "stiff_vibrations_per_cm": [3382, 3818], "bonded_neighbours_Å": {"O116": "H136 0.96, Al112 1.83, Al102 1.93", "O128": "H149 0.99, Al109 1.87, Al100 2.06, Ta153 2.21", "H136": "O116 0.96", "H149": "O128 0.99", "Ta153": "O114 1.89, O121 1.90, O128 2.21, Cl154 2.30, Cl155 2.40, Cl156 2.41", "Cl156": "Ta153 2.41"}, "bader_charges_e": {"O116": -1.47, "O128": -1.49, "H136": 0.64, "H149": 0.69, "Ta153": 2.76, "Cl156": -0.64}, "gap_eV": {"r²SCAN+rVV10": 3.78, "HSE06-D3(BJ)": 4.89}, "band_edges_from_the_vacuum_eV": {"r²SCAN+rVV10": {"highest_filled": -6.95, "lowest_empty": -3.16}, "HSE06-D3(BJ)": {"highest_filled": -7.72, "lowest_empty": -2.83}}, "dipole_e_Å": -0.2}, {"state": "the path's start", "is": "a minimum", "energy_eV": 0.0, "lengths_Å": {"H136–Cl156": 3.68, "O116–H136": 0.96, "H149–O116": 2.05, "Ta153–Cl156": 2.4, "O128–H149": 0.99}}, {"state": "saddle 1", "is": "a saddle", "energy_eV": 0.62, "lengths_Å": {"H136–Cl156": 3.33, "O116–H136": 0.97, "H149–O116": 1.17, "Ta153–Cl156": 2.43, "O128–H149": 1.38}, "angles_deg": {"O116–H136–Cl156": 100, "Ta153–Cl156–H136": 94}, "imaginary_wavenumber_per_cm": 798, "stiff_vibrations_per_cm": [1377, 1620, 3746], "bonded_neighbours_Å": {"O116": "H136 0.97, H149 1.17, Al112 1.98, Al102 2.10", "O128": "Al109 1.83, Al100 2.15, Ta153 2.05", "H136": "O116 0.97", "H149": "O116 1.17", "Ta153": "O114 1.91, O121 1.92, O128 2.05, Cl155 2.34, Cl154 2.43, Cl156 2.43", "Cl156": "Ta153 2.43"}, "bader_charges_e": {"O116": -1.42, "O128": -1.44, "H136": 0.66, "H149": 0.66, "Ta153": 2.8, "Cl156": -0.66}, "gap_eV": {"r²SCAN+rVV10": 4.1, "HSE06-D3(BJ)": 5.21}, "dipole_e_Å": -0.39}, {"state": "intermediate 1", "is": "a minimum", "energy_eV": 0.44, "lengths_Å": {"H136–Cl156": 3.32, "O116–H136": 0.97, "H149–O116": 1.04, "Ta153–Cl156": 2.46, "O128–H149": 2.32}, "stiff_vibrations_per_cm": [1658, 2568, 3756], "bonded_neighbours_Å": {"O116": "H136 0.97, H149 1.04, Al112 1.94, Al102 2.21", "O128": "Al109 1.79, Al100 1.99, Ta153 1.95", "H136": "O116 0.97", "H149": "O116 1.04", "Ta153": "O121 1.92, O114 1.93, O128 1.95, Cl155 2.37, Cl154 2.43, Cl156 2.46", "Cl156": "Ta153 2.46"}, "bader_charges_e": {"O116": -1.43, "O128": -1.44, "H136": 0.69, "H149": 0.71, "Ta153": 2.81, "Cl156": -0.68}, "gap_eV": {"r²SCAN+rVV10": 4.49, "HSE06-D3(BJ)": 5.5}, "dipole_e_Å": -0.53}, {"state": "saddle 2", "is": "a saddle", "energy_eV": 1.0, "lengths_Å": {"H136–Cl156": 1.45, "O116–H136": 1.37, "H149–O116": 0.98, "Ta153–Cl156": 3.43, "O128–H149": 2.25}, "angles_deg": {"O116–H136–Cl156": 163, "Ta153–Cl156–H136": 95}, "stiff_vibrations_per_cm": [1390, 3428], "bonded_neighbours_Å": {"O116": "H149 0.98, Al112 1.86, Al102 1.99", "O128": "Al109 1.80, Al100 2.00, Ta153 1.90", "H136": "Cl156 1.45", "H149": "O116 0.98", "Ta153": "O121 1.81, O128 1.90, O114 1.94, Cl155 2.35, Cl154 2.38", "Cl156": "H136 1.45"}, "bader_charges_e": {"O116": -1.44, "O128": -1.41, "H136": 0.49, "H149": 0.67, "Ta153": 2.76, "Cl156": -0.58}, "gap_eV": {"r²SCAN+rVV10": 4.3, "HSE06-D3(BJ)": 5.39}, "dipole_e_Å": -0.49, "other_bonds_since_the_reactants": "Al100–O121 parted"}, {"state": "the path's end", "is": "a minimum", "energy_eV": 0.99, "lengths_Å": {"H136–Cl156": 1.36, "O116–H136": 1.57, "H149–O116": 0.98, "Ta153–Cl156": 3.91, "O128–H149": 2.25}, "stiff_vibrations_per_cm": [1949, 3503], "bonded_neighbours_Å": {"O116": "H149 0.98, Al112 1.84, Al102 1.95", "O128": "Al109 1.81, Al100 1.99, Ta153 1.91", "H136": "Cl156 1.36", "H149": "O116 0.98", "Ta153": "O121 1.81, O128 1.91, O114 1.93, Cl155 2.35, Cl154 2.38", "Cl156": "H136 1.36"}, "bader_charges_e": {"O116": -1.47, "O128": -1.41, "H136": 0.45, "H149": 0.67, "Ta153": 2.74, "Cl156": -0.51}, "gap_eV": {"r²SCAN+rVV10": 4.25, "HSE06-D3(BJ)": 5.34}, "dipole_e_Å": -0.43, "other_bonds_since_the_reactants": "Al100–O121 parted"}, {"state": "the surface after the step", "is": "a minimum", "lengths_Å": {"H149–O116": 0.97, "O128–H149": 2.3}, "stiff_vibrations_per_cm": [3647], "bonded_neighbours_Å": {"O116": "H149 0.97, Al112 1.80, Al102 1.89", "O128": "Al109 1.81, Al100 1.96, Ta153 1.91", "H149": "O116 0.97", "Ta153": "O121 1.80, O114 1.91, O128 1.91, Cl155 2.36, Cl154 2.38"}, "bader_charges_e": {"O116": -1.51, "O128": -1.41, "H149": 0.67, "Ta153": 2.73}, "gap_eV": {"r²SCAN+rVV10": 4.16, "HSE06-D3(BJ)": 5.26}, "band_edges_from_the_vacuum_eV": {"r²SCAN+rVV10": {"highest_filled": -6.91, "lowest_empty": -2.76}, "HSE06-D3(BJ)": {"highest_filled": -7.68, "lowest_empty": -2.42}}, "dipole_e_Å": -0.18, "other_bonds_since_the_reactants": "Al100–O121 parted"}, {"state": "the leaving gas", "is": "a molecule of HCl", "lengths_Å": {"H136–Cl156": 1.28}, "stiff_vibrations_per_cm": [2972], "bonded_neighbours_Å": {"H136": "Cl156 1.28", "Cl156": "H136 1.28"}, "bader_charges_e": {"H136": 0.29, "Cl156": -0.29}, "homo_lumo_gap_eV": {"r²SCAN+rVV10": 7.8, "HSE06-D3(BJ)": 8.31}}]}, "structures": {"about": "Positions in Å of the reacting groups and the atoms that hold them, with the vacuum along +z. The slab is periodic in its plane, so two bonded atoms may be printed a cell apart. The minima and saddles are r²SCAN+rVV10's.", "the path's start": "Al100 1.79 5.20 11.21; Al102 6.29 3.63 11.40; Al109 3.58 3.09 11.69; Al112 7.16 6.24 11.72; O114 1.65 6.63 12.70; O116 6.00 5.12 12.59; O121 0.67 4.35 12.68; O128 3.18 4.65 12.64; H136 6.30 4.89 13.47; H149 3.96 5.25 12.65; Ta153 1.60 5.30 14.04; Cl154 1.99 3.28 15.29; Cl155 -0.06 6.09 15.42; Cl156 3.42 6.29 15.27", "saddle 1": "Al100 1.82 5.21 11.22; Al102 6.28 3.57 11.33; Al109 3.57 3.10 11.71; Al112 7.13 6.27 11.70; O114 1.69 6.61 12.67; O116 5.79 5.15 12.63; O121 0.73 4.34 12.67; O128 3.32 4.66 12.65; H136 6.07 4.92 13.52; H149 4.62 5.11 12.64; Ta153 1.85 5.21 13.96; Cl154 2.21 3.20 15.28; Cl155 0.18 5.97 15.42; Cl156 3.59 6.31 15.26", "saddle 2": "Al100 1.88 5.24 11.12; Al102 6.27 3.62 11.40; Al109 3.55 3.09 11.71; Al112 7.18 6.26 11.71; O114 1.62 6.53 12.58; O116 5.93 5.19 12.58; O121 0.41 4.27 12.99; O128 3.07 4.59 12.59; H136 5.60 5.34 13.90; H149 5.07 5.60 12.34; Ta153 1.76 5.09 13.88; Cl154 2.28 3.33 15.40; Cl155 1.13 6.59 15.57; Cl156 4.90 5.68 15.12", "the path's end": "Al100 1.88 5.25 11.10; Al102 6.27 3.63 11.41; Al109 3.55 3.10 11.71; Al112 7.17 6.25 11.71; O114 1.61 6.54 12.57; O116 5.97 5.16 12.58; O121 0.37 4.25 13.03; O128 3.05 4.61 12.58; H136 5.77 5.48 14.10; H149 5.09 5.56 12.44; Ta153 1.72 5.12 13.86; Cl154 2.50 3.49 15.41; Cl155 1.12 6.62 15.56; Cl156 5.27 5.93 15.28"}, "notes_on_the_results": {"doubts": ["A form of the product in the next hollow, for which the graft has to give up one of its two anchors, lies 0.78 eV lower in r²SCAN+rVV10, and isn't counted."]}, "run_times": ["search for the lowest product with the learned potential PET-MAD and D3(BJ), 3 runs (156 to 160 atoms): 695 to 802 s each on 16 vCPUs (AMD EPYC).", "first guesses at the step's saddles with the learned potential PET-MAD and D3(BJ), 3 runs (156 to 160 atoms): 594 to 880 s each on 16 vCPUs (AMD EPYC).", "relaxations with a learned potential, and not DFT, 3 runs (154 to 158 atoms): 14 to 63 s each on one shared H100.", "checks of the proposed structures with the learned potential PET-MAD and D3(BJ), 4 runs (156 to 160 atoms): 49 to 98 s each on 8 vCPUs (AMD EPYC, Intel Xeon).", "r²SCAN+rVV10 relaxation in VASP, with the learned potential PET-MAD choosing the steps (154 atoms): 700 s on 16 vCPUs (AMD EPYC).", "r²SCAN+rVV10 single point in VASP, after a rough start in RPBE, 21 runs (154 to 158 atoms): 278 to 2,173 s each on 32 vCPUs (AMD EPYC, Intel Xeon).", "r²SCAN+rVV10 relaxation of a molecule in VASP, with the learned potential PET-MAD choosing the steps, 2 runs (2 to 6 atoms): 82 to 480 s each on 8 vCPUs (AMD EPYC, Intel Xeon).", "r²SCAN+rVV10 single point of a molecule in VASP, after a rough start in RPBE, 2 runs (2 to 6 atoms): 89 to 684 s each on 8 vCPUs (AMD EPYC).", "r²SCAN+rVV10 relaxation in VASP, with the learned potential PET-MAD choosing the steps, 15 runs (154 to 158 atoms): 439 to 942 s each on 32 vCPUs (AMD EPYC, Intel Xeon).", "relaxations with the learned potential PET-MAD and D3(BJ), 3 runs (154 to 158 atoms): 79 to 372 s each on 16 vCPUs (AMD EPYC, Intel Xeon).", "search for the step's paths with the learned potential PET-MAD and D3(BJ) (156 atoms): 5,594 s on 16 vCPUs (AMD EPYC).", "searches for saddles and their ends with a learned potential, and not DFT, 3 runs (156 atoms): 11 to 213 s each on one shared H100.", "turning groups about their bonds, with no energies: 3 s on 4 vCPUs (AMD EPYC).", "r²SCAN+rVV10 search for saddles and their ends in VASP, with the learned potential PET-MAD choosing the steps (156 atoms): 12,349 s on 32 vCPUs (AMD EPYC).", "rev-vdW-DF2 single point of a molecule in VASP, after a rough start in RPBE (2 atoms): 50 s on 8 vCPUs (AMD EPYC).", "RPBE single point of a molecule in VASP, after a rough start in RPBE (2 atoms): 22 s on 8 vCPUs (AMD EPYC).", "HSE06-D3(BJ) single point of a molecule in VASP, after a rough start in RPBE (2 atoms): 31 s on 8 vCPUs (AMD EPYC).", "rev-vdW-DF2 single point in VASP, after a rough start in RPBE, 6 runs (154 to 156 atoms): 222 to 862 s each on 16 vCPUs (AMD EPYC, Intel Xeon).", "RPBE single point in VASP, after a rough start in RPBE, 6 runs (154 to 156 atoms): 202 to 397 s each on 16 vCPUs (AMD EPYC, Intel Xeon).", "HSE06-D3(BJ) single point in VASP, after a rough start in RPBE, 6 runs (154 to 156 atoms): 556 to 1,023 s each on 32 vCPUs (AMD EPYC, Intel Xeon).", "r²SCAN+rVV10 force constants by finite differences in VASP, 6 runs (154 to 156 atoms): 5,262 to 10,725 s each on 32 vCPUs (AMD EPYC, Intel Xeon).", "r²SCAN+rVV10 force constants by finite differences in VASP (2 atoms): 374 s on 8 vCPUs (AMD EPYC)."]}